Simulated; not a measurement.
{"material": "Au(001) on MoO₂(010) (tugarinovite structure)", "family": "metal films on metallic oxides", "design": {"metal": "Au(001)", "substrate": "MoO2(010)"}, "interface": "Au(001) on MoO₂(010) (tugarinovite structure)", "metal_structure": "fcc", "model": "A clean film on a clean face, at 0 K. It is strained to a common cell with at least six of its atoms to a layer, and never to a smaller one or a multiple of that, even where the two lattices match, so it usually meets the face at many different sites. The work of adhesion is the work to part them, or twice the metal's surface energy if that is less. The contact angle follows from it by the Young–Dupré equation.", "method": "r²SCAN+rVV10 with PAW at 450 eV, in the DFT code. The learned potential PET-MAD searched for the face's reconstruction and the film's placing, and DFT relaxed the lowest that it found, with the ceramic's lower half held and the film's outer layers rigid. There is no dipole correction. Each material's crystal and surface energy, and an insulator's band edges, were calculated once beforehand, and aren't among this design's timed runs.", "check_against_measurements": {"summary": "No measurement of wetting was found for these crystals, so the values are unchecked. On insulating oxides and halides, the same method's changes were 0.73 J/m² off, against 0.84 for predicting none.", "properties": {}}, "known_limit": "There is no Hubbard U, and no spin unless the metal is a magnet, so the oxide's metal ions at the cut face may be poorly described.", "work_of_adhesion_J_per_m2": 0.57, "work_to_part_J_per_m2": 0.57, "work_to_part_before_sides_relax_J_per_m2": 0.59, "work_to_part_by_PET_MAD_J_per_m2": 0.02, "given_back_as_sides_relax_J_per_m2": {"film": 0.01, "ceramic": 0.02}, "contact_angle_degrees": 126, "metal_surface_energy_J_per_m2": 1.39, "ceramic_surface_energy_mean_of_both_faces_J_per_m2": 2.05, "first_layer_above_highest_ceramic_atom_angstrom": 2.32, "first_layer_to_nearest_ceramic_atom": {"Au–O": {"least_angstrom": 2.41, "mean_angstrom": 2.83, "film_atoms": 10, "film_atoms_near_the_least": 5, "near_means_within_angstrom": 0.35}, "Au–Mo": {"least_angstrom": 3.77, "mean_angstrom": 3.99, "film_atoms": 10, "film_atoms_near_the_least": 8, "near_means_within_angstrom": 0.35}}, "in_the_top_angstrom_of_a_cell_of_the_bare_face": "2 O", "area_angstrom2": 80.6, "film_principal_strains": [-0.0111, -0.0307], "angle_as_laid_between_film_shortest_in_plane_bond_and_face_shortest_repeat_degrees": 30.4, "k_mesh": [5, 2, 1], "crystals": ["MoO₂ is indexed in P21/c, with a = 5.522 Å, b = 4.864 Å, c = 5.625 Å, β = 120.2°, as DFT relaxed it. It started from the Materials Project's entry mp-559140, which PET-MAD relaxed first."], "structure_relaxed_by_PET_MAD": {"cell_angstrom": [[-5.625, 0.0, 0.0], [2.699, -14.323, 0.0], [0.0, 0.0, 29.888]], "elements": ["O", "O", "O", "O", "O", "O", "Mo", "Mo", "Mo", "Mo", "Mo", "Mo", "O", "O", "O", "O", "O", "O", "O", "O", "O", "O", "O", "O", "Mo", "Mo", "Mo", "Mo", "Mo", "Mo", "O", "O", "O", "O", "O", "O", "O", "O", "O", "O", "O", "O", "Mo", "Mo", "Mo", "Mo", "Mo", "Mo", "O", "O", "O", "O", "O", "O", "O", "O", "O", "O", "O", "O", "Mo", "Mo", "Mo", "Mo", "Mo", "Mo", "O", "O", "O", "O", "O", "O", "Au", "Au", "Au", "Au", "Au", "Au", "Au", "Au", "Au", "Au", "Au", "Au", "Au", "Au", "Au", "Au", "Au", "Au", "Au", "Au", "Au", "Au", "Au", "Au", "Au", "Au", "Au", "Au", "Au", "Au", "Au", "Au", "Au", "Au", "Au", "Au", "Au", "Au", "Au", "Au"], "positions_angstrom": [[-1.363, -11.894, 5.5], [-1.287, -2.346, 5.5], [-4.137, -7.12, 5.5], [-0.783, -9.082, 5.949], [1.991, -13.856, 5.949], [-3.558, -4.307, 5.949], [0.717, -8.257, 6.766], [-2.133, -13.031, 6.766], [-2.057, -3.482, 6.766], [-0.931, -10.72, 6.934], [-0.855, -1.171, 6.934], [-3.706, -5.946, 6.934], [0.816, -10.129, 7.657], [-4.733, -0.58, 7.657], [-1.958, -5.354, 7.657], [-3.249, -7.668, 7.828], [-0.474, -12.443, 7.828], [-0.398, -2.894, 7.828], [-3.265, -12.482, 8.226], [-3.189, -2.933, 8.226], [-0.414, -7.707, 8.226], [-2.091, -10.074, 8.269], [-2.015, -0.525, 8.269], [0.76, -5.299, 8.269], [1.898, -10.847, 9.26], [-3.651, -1.298, 9.26], [-0.876, -6.073, 9.26], [-2.044, -8.239, 9.29], [0.731, -13.014, 9.29], [-4.818, -3.465, 9.29], [-3.716, -9.022, 10.223], [-0.942, -13.796, 10.223], [-0.866, -4.247, 10.223], [-2.472, -6.62, 10.324], [0.303, -11.395, 10.324], [-5.246, -1.846, 10.324], [-2.523, -11.401, 10.67], [-2.448, -1.856, 10.671], [0.326, -6.627, 10.675], [-0.906, -9.012, 10.767], [1.868, -13.789, 10.765], [-3.683, -4.241, 10.769], [0.771, -8.263, 11.667], [-2.079, -13.036, 11.658], [-2.004, -3.492, 11.663], [-0.924, -10.843, 11.719], [-0.849, -1.3, 11.717], [-3.699, -6.072, 11.726], [0.751, -10.088, 12.732], [-4.801, -0.539, 12.718], [-2.025, -5.317, 12.731], [-3.276, -7.696, 12.831], [-0.498, -12.47, 12.81], [-0.421, -2.924, 12.815], [2.372, -12.501, 13.236], [-3.18, -2.952, 13.24], [-0.409, -7.725, 13.246], [-1.999, -10.102, 13.259], [-1.917, -0.558, 13.258], [0.852, -5.329, 13.275], [1.895, -10.767, 14.048], [-3.66, -1.21, 14.036], [-0.886, -5.984, 14.058], [-2.099, -8.266, 14.155], [0.674, -13.039, 14.14], [-4.878, -3.476, 14.153], [-3.343, -9.305, 15.268], [-0.586, -14.052, 15.233], [-0.536, -4.483, 15.245], [-1.592, -7.002, 15.532], [1.182, -11.799, 15.517], [-4.38, -2.205, 15.514], [-3.969, -6.867, 18.061], [-3.92, -9.709, 18.012], [-3.953, -12.616, 18.04], [-4.036, -15.478, 18.042], [-4.009, -18.34, 17.979], [-6.776, -6.903, 18.03], [-6.731, -9.779, 18.041], [-1.15, -12.621, 18.045], [-1.224, -15.473, 18.059], [-1.19, -18.364, 18.031], [-2.522, -5.457, 20.167], [-2.544, -8.322, 20.178], [-2.558, -11.181, 20.166], [-2.604, -14.052, 20.171], [-2.621, -16.928, 20.165], [-5.353, -5.454, 20.163], [-5.361, -8.322, 20.164], [-5.359, -11.184, 20.168], [-5.413, -14.052, 20.174], [-5.425, -16.927, 20.158], [-3.943, -6.89, 22.338], [-3.966, -9.755, 22.338], [-3.989, -12.619, 22.338], [-4.011, -15.484, 22.338], [-4.034, -18.349, 22.338], [-6.756, -6.89, 22.338], [-6.778, -9.755, 22.338], [-1.176, -12.619, 22.338], [-1.199, -15.484, 22.338], [-1.222, -18.349, 22.338], [-2.525, -5.458, 24.388], [-2.548, -8.322, 24.388], [-2.571, -11.187, 24.388], [-2.594, -14.052, 24.388], [-2.616, -16.916, 24.388], [-5.338, -5.458, 24.388], [-5.361, -8.322, 24.388], [-5.384, -11.187, 24.388], [-5.406, -14.052, 24.388], [-5.429, -16.916, 24.388]]}, "structure_relaxed_by_DFT": {"cell_angstrom": [[-5.625, 0.0, 0.0], [2.699, -14.323, 0.0], [0.0, 0.0, 29.888]], "elements": ["O", "O", "O", "O", "O", "O", "Mo", "Mo", "Mo", "Mo", "Mo", "Mo", "O", "O", "O", "O", "O", "O", "O", "O", "O", "O", "O", "O", "Mo", "Mo", "Mo", "Mo", "Mo", "Mo", "O", "O", "O", "O", "O", "O", "O", "O", "O", "O", "O", "O", "Mo", "Mo", "Mo", "Mo", "Mo", "Mo", "O", "O", "O", "O", "O", "O", "O", "O", "O", "O", "O", "O", "Mo", "Mo", "Mo", "Mo", "Mo", "Mo", "O", "O", "O", "O", "O", "O", "Au", "Au", "Au", "Au", "Au", "Au", "Au", "Au", "Au", "Au", "Au", "Au", "Au", "Au", "Au", "Au", "Au", "Au", "Au", "Au", "Au", "Au", "Au", "Au", "Au", "Au", "Au", "Au", "Au", "Au", "Au", "Au", "Au", "Au", "Au", "Au", "Au", "Au", "Au", "Au"], "positions_angstrom": [[-1.363, -11.894, 5.5], [-1.287, -2.346, 5.5], [-4.137, -7.12, 5.5], [-0.783, -9.082, 5.949], [1.991, -13.856, 5.949], [-3.558, -4.307, 5.949], [0.717, -8.257, 6.766], [-2.133, -13.031, 6.766], [-2.057, -3.482, 6.766], [-0.931, -10.72, 6.934], [-0.855, -1.171, 6.934], [-3.706, -5.946, 6.934], [0.816, -10.129, 7.657], [-4.733, -0.58, 7.657], [-1.958, -5.354, 7.657], [-3.249, -7.668, 7.828], [-0.474, -12.443, 7.828], [-0.398, -2.894, 7.828], [-3.265, -12.482, 8.226], [-3.189, -2.933, 8.226], [-0.414, -7.707, 8.226], [-2.091, -10.074, 8.269], [-2.015, -0.525, 8.269], [0.76, -5.299, 8.269], [1.898, -10.847, 9.26], [-3.651, -1.298, 9.26], [-0.876, -6.073, 9.26], [-2.044, -8.239, 9.29], [0.731, -13.014, 9.29], [-4.818, -3.465, 9.29], [-3.716, -9.022, 10.223], [-0.942, -13.796, 10.223], [-0.866, -4.247, 10.223], [-2.472, -6.62, 10.324], [0.303, -11.395, 10.324], [-5.246, -1.846, 10.324], [-2.534, -11.386, 10.7], [-2.46, -1.841, 10.702], [0.316, -6.614, 10.705], [-0.927, -9.019, 10.79], [1.846, -13.795, 10.788], [-3.704, -4.247, 10.793], [0.768, -8.257, 11.672], [-2.08, -13.029, 11.66], [-2.006, -3.485, 11.666], [-0.902, -10.874, 11.715], [-0.828, -1.329, 11.713], [-3.678, -6.103, 11.723], [0.809, -10.08, 12.708], [-4.737, -0.53, 12.685], [-1.965, -5.308, 12.704], [-3.236, -7.768, 12.785], [-0.452, -12.542, 12.762], [-0.374, -2.997, 12.761], [2.418, -12.53, 13.324], [-3.135, -2.981, 13.336], [-0.376, -7.749, 13.334], [-1.86, -10.227, 13.377], [-1.766, -0.689, 13.391], [0.991, -5.455, 13.399], [1.97, -10.739, 14.02], [-3.583, -1.176, 14.002], [-0.814, -5.948, 14.028], [-2.124, -8.39, 14.11], [0.658, -13.164, 14.085], [-4.898, -3.6, 14.099], [-3.198, -9.442, 15.394], [-0.452, -14.167, 15.346], [-0.392, -4.59, 15.372], [-1.698, -6.975, 15.4], [1.087, -11.789, 15.389], [-4.502, -2.165, 15.367], [-3.943, -6.849, 17.723], [-3.921, -9.694, 17.719], [-3.955, -12.63, 17.72], [-3.997, -15.476, 17.709], [-3.996, -18.324, 17.674], [-6.742, -6.929, 17.742], [-6.713, -9.793, 17.715], [-1.164, -12.616, 17.712], [-1.188, -15.491, 17.758], [-1.158, -18.369, 17.724], [-2.495, -5.46, 19.822], [-2.522, -8.324, 19.832], [-2.536, -11.181, 19.813], [-2.586, -14.047, 19.818], [-2.583, -16.927, 19.82], [-5.324, -5.453, 19.814], [-5.335, -8.321, 19.816], [-5.338, -11.187, 19.812], [-5.396, -14.05, 19.819], [-5.383, -16.927, 19.808], [-3.919, -6.892, 21.949], [-3.942, -9.756, 21.949], [-3.965, -12.621, 21.949], [-3.988, -15.486, 21.949], [-4.01, -18.35, 21.949], [-6.732, -6.892, 21.949], [-6.754, -9.756, 21.949], [-1.152, -12.621, 21.949], [-1.175, -15.486, 21.949], [-1.198, -18.35, 21.949], [-2.501, -5.46, 23.999], [-2.524, -8.324, 23.999], [-2.547, -11.189, 23.999], [-2.57, -14.054, 23.999], [-2.593, -16.918, 23.999], [-5.314, -5.46, 23.999], [-5.337, -8.324, 23.999], [-5.36, -11.189, 23.999], [-5.382, -14.054, 23.999], [-5.405, -16.918, 23.999]]}, "run_times": ["search of a film's placings with PET-MAD (112 atoms): 101 s on 16 vCPUs (AMD EPYC).", "r²SCAN+rVV10 relaxation of a slab, 5 runs (40 to 112 atoms): 72 to 645 s each on 16 vCPUs (AMD EPYC, Intel Xeon)."]}